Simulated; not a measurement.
{"formula": "Rh3Sn2S2", "space_group": "R-3m", "property": "barrier to an atom's migration", "of": {"atom": "S", "mechanism": "vacancy", "path": "the easiest that leads in all three directions"}, "method": {"name": "r²SCAN in a supercell, on paths from nudged elastic bands in the learned potential PET-OMat", "program": "The DFT code, with UPET 0.3.1 and ASE 3.30 for the paths", "known_error": ""}, "notes": ["The barrier is the least energy, above the lowest form of one isolated vacancy, at which the hops that were found join into one network in three directions. The energy to make the vacancy, its binding to other defects, and zero-point motion are left out.", "The supercell has 56 atoms and repeats every 11.0 Å, with the crystal's lattice held. The vacancy is neutral, since the crystal is a metal.", "The potential's own figures and the size corrections come from structures that the learned potential PET-OMat relaxed and DFT didn't. The potential was trained on PBE.", "Each energy has its own size correction, for the strain between the defect and its periodic copies, which the potential finds in a cell of 224 atoms.", "The search follows a limited number of forms and hops, and can miss a lower path.", "Fixed settings of the search for hops, unless a run says otherwise: BFGS relaxes the defect's forms to 0.015 eV/Å or for 150 steps, whichever comes first. Each hop is first relaxed halfway along, in up to 5 of the roomiest ways past the atoms in between. Only hops that may bear on a barrier, and a few more, get a band, by one of those ways. Another way gets one only if its middle lies below that band's top, so a lower way can be missed. A band starts with 5 to 9 images between its ends, and has springs of 1 eV/Å² and the improved tangent. FIRE moves it to 0.3 eV/Å or for 25 steps, and then, with its top image climbing and looser limits for the others, to 0.04 eV/Å or for 80 steps. A band that passes a resting place is split there. A top image that hasn't settled is then moved on its own, by BFGS. A hop is given up if its ends relax to other places, if over 0.12 eV/Å is left on its top image, or if an atom jumps over 2.2 Å between images. In a larger cell BFGS relaxes each form and saddle to 0.01 eV/Å or for 110 steps, with a saddle kept from moving along its unstable mode, or along its band if none is found. It counts as lost there if its fastest atom's distance to one of its 4 nearest neighbours changes by over 0.3 Å. Any band still running 120 minutes into the search is stopped, and so is any relaxation at 180 minutes.", "Fixed settings of the denser bands in PET-OMat: up to 12 hops that still have no saddle, and may decide the easiest path or the barrier that was asked for, get such bands from two starts, and keep the lower. Those have 7 to 35 images between their ends, whatever number the run has set, and springs of 5 eV/Å². FIRE moves them whole for up to 250 steps, and only then do their top images climb, by BFGS. They are given up 220 minutes into the search, and in this potential the search's other two limits on time are 180 minutes longer than usual.", "Fixed settings of DFT's correction of a hop: it takes up to 10 quasi-Newton steps, which start from the potential's force constants and move no atom over 0.2 Å. They end once the next is predicted to change the energy by under 0.02 eV, or 0.06 after the last that is allowed, and that change is added. A saddle whose first forces reach 0.15 eV/Å (rms) is also tested by a step off it, if any step is left.", "The values leave out spin–orbit coupling."], "caution": "Some of these results are doubtful; see the notes after them.", "values": {"barrier_in_all_three_directions_eV": 2.83, "hops_calculated_in_DFT": [{"between": "two S sites", "length_Å": 4.6, "saddle_above_the_lowest_form_eV": 2.83}], "neighbours_of_the_moving_atom": {"at_the_limiting_saddle": "2 Rh at 2.32 Å and 3 Sn at 2.66 to 2.91 Å", "nearest_other_atom_there": "Rh at 2.83 Å", "nearest_Rh_when_it_is_on_its_lattice_site": "3 at 2.30 Å"}, "size_correction_in_the_barrier_eV": -0.12, "by_the_learned_potential_alone": {"barrier_in_all_three_directions_eV": 2.44, "energies_along_the_limiting_hop_without_size_correction_eV": [0.0, 0.14, 0.28, 0.54, 0.83, 0.78, 0.64, 0.62, 0.75, 0.65, 0.81, 0.64, 0.46, 0.79, 0.44, 0.42, 0.49, 0.53, 0.54, 0.77, 0.74, 0.7, 1.8, 2.3, 2.55, 2.38, 2.19, 2.05, 2.17, 2.1, 2.1, 1.99, 1.86, 1.86, 1.74, 0.76, 0.04], "limiting_hop_bows_by_Å": 0.8}}, "structure": {"cell": {"a": 5.692, "c": 13.306}, "sites": [["Rh", "9d", 0.5, 0, 0.5], ["Sn", "3a", 0, 0, 0], ["Sn", "3b", 0, 0, 0.5], ["S", "6c", 0, 0, 0.2877]], "relaxed_in": "r²SCAN", "starting_structure": "a calculated one from the Materials Project"}, "ground_state": {"method": "r²SCAN", "program": "dft", "energy_above_hull_meV_per_atom": 15, "magnetic_order": "ferromagnetic", "kind_of_order_is_decided_in_this_method": false}, "notes_on_the_results": {"notes": ["The path also needs 1 other kind of hop, with a lower saddle, which this calculation left to the potential.", "In the potential, and before any correction for the cell's size, the limiting hop has a resting place on the way, 2.13 eV below the saddle.", "The supercell's net moment is 3.1 μB with the vacancy at rest, and 0.0 at the saddle. Each was started from one pattern of spins, and other states of the spins or orbitals, which weren't searched, could shift the barrier.", "On the potential's vacancy and saddle, r²SCAN found forces of 0.12 eV/Å (rms). Relaxing them in r²SCAN moved atoms by up to 0.23 Å. That took 1 step for the vacancy and 4 steps for the saddle.", "Of 5 candidate hops, the potential has a finished band for each. With no correction for the cell's size, it has the limiting hop's top at 2.55 eV. The lowest hops that this calculation left to the potential are one of 3.50 Å, with its top at 1.38 eV; one of 5.69 Å along a, at 4.54 eV; one of 5.52 Å along ⟨−1 1 1⟩, at 4.98 eV.", "The easiest path, which crosses the crystal in the ab plane, takes 1.87 eV, by a calculation that rests partly on structures which only the potential relaxed.", "To the potential this lattice is squeezed, with a mean pressure of 2.5 GPa, which can shift its own values. PET-OMat takes no spins as input, and learned mostly from parallel ones.", "In the supercell the potential has 1.38 eV for the saddle that limits its own easiest path, and on the same structures, with no atom moved, a second potential, MACE-MPA-0, has 1.15 eV.", "The remaining notes are on the crystal's structure and ground state.", "The magnetic order is undecided, since the lowest states are too close to rank with confidence. DFT often gives a metal weak moments that the real one lacks, so this one's may not be real."]}, "run_times": {"this_property": ["The learned potential PET-OMat, relaxations and nudged elastic bands for a vacancy's hops, then single points of the smaller cell in MACE-MPA-0 (55 atoms, at least 5 paths, minima and saddles relaxed again with 223 atoms): 1.7 h on 16 vCPUs (AMD EPYC).", "The learned potential PET-OMat, finite-difference Hessian to precondition DFT's steps, 2 runs (55 atoms): 26 to 51 s each on 4 vCPUs (AMD EPYC).", "r²SCAN single point, 2 runs (55 atoms, 4×4×4 k-mesh, spin-polarised): 2.1 to 3.0 min each on 16 vCPUs (AMD EPYC).", "r²SCAN single point, 9 runs (55 atoms, 4×4×4 k-mesh, spin-polarised): 6.6 to 12 min each on 16 vCPUs, summing to 73 min.", "Together these used 48 vCPU-hours."]}}